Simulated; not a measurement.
{"formula": "YSc2GaC", "space_group": "P4/mmm", "property": "relaxed structure and formation energy", "method": {"name": "r²SCAN", "program": "dft", "known_error": "On alloys and other crystals with few anions or none in our tests, it missed measured formation enthalpies by 0.05 eV per atom and volumes by 1.5% on average. Its competing phases and elements may have used any of our builds. Put on one zero, their energies agreed within 0.13 meV per atom in nine of ten, but about one magnetic run in fifty ended in another state."}, "notes": ["A learned potential took the relaxation's first steps, and DFT finished it. No distortion of lower symmetry was looked for, except any that an order of spins or orbitals brings, so the crystal may be unstable against one.", "The hull is built from a list of measured and predicted phases of these elements, in the same method. Most of those were relaxed by a learned potential and then loosely by DFT, which in a few left the potential's cell as it was.", "In our tests the cohesive energies of 22 transition metals missed by 0.4 eV per atom on average, and a compound carries its elements' errors in proportion.", "Our list of phases has no other structure of this formula, so none was compared."], "caution": "Some of these results are doubtful; see the notes after them.", "structure": {"cell": {"a": 4.506, "c": 4.808}, "sites": [["Y", "1a", 0, 0, 0], ["Sc", "2e", 0, 0.5, 0.5], ["Ga", "1c", 0.5, 0.5, 0], ["C", "1b", 0, 0, 0.5]], "relaxed_in": "r²SCAN", "before_relaxation": {"source": "a calculated one from the Alexandria database", "space_group": "P4/mmm", "cell": {"a": 4.52, "c": 4.829}, "sites": [["Y", "1a", 0, 0, 0], ["Sc", "2e", 0, 0.5, 0.5], ["Ga", "1c", 0.5, 0.5, 0], ["C", "1b", 0, 0, 0.5]]}}, "values": {"formation_energy_eV_per_atom": -0.702, "energy_above_hull_meV_per_atom": 26, "cohesive_energy_eV_per_atom": 5.23, "band_gap_eV": 0.0, "states_at_fermi_level_per_eV_per_atom": 0.1, "unenhanced_sommerfeld_coefficient_mJ_per_K2_per_mol_of_atoms": 0.23, "density_g_per_cm3": 4.43, "volume_Å3_per_atom": 19.53, "magnetic_order": "none", "dimensions_of_bonding": 3, "is_polar": false, "nearest_neighbours_Å": {"Sc–C": 2.25, "Y–C": 2.4, "Y–Ga": 3.19}, "neighbours": {"Y": "2 C at 2.40 Å (180° apart), 4 Ga at 3.19 Å and 8 Sc at 3.29 Å", "Sc": "2 C at 2.25 Å (180° apart), 4 Sc at 3.19 Å, 4 Y at 3.29 Å and 4 Ga at 3.29 Å", "Ga": "4 Y at 3.19 Å and 8 Sc at 3.29 Å [cuboctahedron]", "C": "4 Sc at 2.25 Å and 2 Y at 2.40 Å [CSc₄Y₂ octahedron]"}, "lowest_mixture_of_other_formulas": [{"formula": "Sc3GaC", "space_group": "Pm-3m", "share_of_atoms": 0.667, "formation_energy_eV_per_atom": -0.786, "structure_is_from": "the Materials Project"}, {"formula": "Y3GaC", "space_group": "Imma", "share_of_atoms": 0.333, "formation_energy_eV_per_atom": -0.612, "structure_is_by_analogy": true}], "energy_above_that_mixture_meV_per_atom": 26}, "notes_on_the_results": {"notes": ["The states at the Fermi level are averaged over about 0.1 eV. Its bands overlap so little that this average may be what gives it most of them, so they and the Sommerfeld coefficient are only rough.", "The formation energy is relative to hcp Y (ferromagnetic in r²SCAN, unlike the real metal; the moments lower that metal by about 40 meV per Y atom), hcp Sc (ferromagnetic in r²SCAN, unlike the real metal; the moments lower that metal by about 40 meV per Sc atom), α-Ga and graphite.", "No lower state came from starting with parallel spins.", "It has no gap, as the valence and conduction bands overlap, by at least 0.09 eV.", "Its bands, in r²SCAN, touch or overlap only slightly, and that functional can close a real gap."]}, "run_times": {"relaxation_and_ground_state": ["The learned potential PET-MAD, first guess at the structure, which DFT may not use (5 atoms): 13 s on 4 vCPUs (AMD EPYC).", "r²SCAN single point, 5 runs (5 atoms): from 5 s (320 k-points, light settings) to 9 s (320 k-points, spin-polarised, light settings) on 4 vCPUs (AMD EPYC), summing to 38 s.", "r²SCAN relaxation (5 atoms, 360 k-points, 4 steps): 10 s on 4 vCPUs (AMD EPYC).", "r²SCAN single point with band energies, 2 runs (5 atoms, 432 k-points): 6 s (bands at 10 k-points) and 12 s (bands at 228 k-points) on 4 vCPUs (AMD EPYC).", "r²SCAN single point with band energies (5 atoms, 432 k-points, bands at 662 k-points): 10 s on 16 vCPUs (AMD EPYC).", "Together these used 7.9 vCPU-minutes."]}}